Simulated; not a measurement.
{"step": "CH3CH2I* → CH2CH2I* + H*", "covered_by": "C6H6*, 3 in the cell, or 1.7 a nm²", "abbreviations": {"C6H6": "benzene, C6H6"}, "face": "Mo(110)", "about": "Part of a network of reactions for the thermal atomic layer deposition of Mo on itself. The slab was cut from the crystal at rev-vdW-DF2's lattice (a = 3.149 Å), and is 6.7 Å thick, with its lowest 50% of atoms held. In rev-vdW-DF2's tests of this slab with Cl, CO and an adatom, a finer k-mesh than the energies' moved an energy of adsorption by up to 0.03 eV (1.5%), a wider cell (where the site was the same) by 0.02 eV (0.8%), and more held layers by 0.02 eV (0.9%), where the percentages are of those energies' mean size. ", "method": "Plane-wave PAW DFT in our DFT code. rev-vdW-DF2 made the structures and vibrations, from starts that learned potentials proposed, and r²SCAN+rVV10, optB88-vdW and RPBE are single points on those structures. optB88-vdW is close kin to rev-vdW-DF2, so their agreement shows little. RPBE has no dispersion, so it binds large fragments too weakly, to the slab and to each other. A star marks what is adsorbed. Energies are electronic, with no zero-point energy unless they say so. PET-MAD ran with D3 dispersion. The slab is Mo100, with its lowest 50 atoms held, in a cell of 1.75 nm² by 25 Å, with a dipole correction. Its k-mesh is 2×2 shifted for structures and 3×3 for energies, which are extrapolated from a Gaussian smearing of 0.2 eV. Each energy had a search for lower electronic states. rev-vdW-DF2's also tested for a magnet, and the other methods have spin only where it found one. In a bond or a structure the slab's atoms are marked (s) and the layer's (l), and z is from the slab's highest atom under the layer alone. Atoms count as bonded within 1.22 times the sum of their covalent radii plus 0.1 Å, and hollows of different stacking aren't told apart. Wavenumbers are with the slab held still, so by the reduced mass the stretch of a bond to one of its atoms is too low, by up to about half where that atom is much the lighter. The layer is held still too, so the stretch of a heavy atom's bond to one of its light atoms can be several times too low. The layer's copies are spectators, and whatever the equation names is added to them. Every structure has that same count, which stay whole on the slab but are arranged anew, and its energy is taken against the layer alone, as its own search arranged it, which needn't be the lowest way. What is added can squeeze the spectators into the rest of a small cell, which can cost more than on a wide face at this coverage. Only a metal atom that is added, bare or in a complex, may bond to spectators, and not if one of its ligands is their like. Any other bond to one counts as another species, and so as another step. Whether such a layer would form, or last at a process's temperature, isn't tested here. Each reactant and product is at its lowest found, in a cell of its own with the whole layer.", "the_layer_alone_in_rev-vdW-DF2": {"copies_by_their_bonds": {"C to 1 Mo (×3); C to 2 Mo (×2); C to 3 Mo": 3}}, "search": "The learned potential PET-MAD began 18 scans and 40 guesses with the bonds half made, tried tops in 64 further arrangements of the spectators, and refined the lowest. DFT tried 4 of its lowest paths, and a lower one may exist. Moves between sites, of the spectators too, are taken to be faster than the step.", "known_errors": ["Against 15 barriers of small molecules on Ru, Rh, Ir and NiAl, derived from measurements (three are those of functionals that match molecular beams, one of them RPBE), the mean absolute error was 0.41 eV (46% of the mean size) in rev-vdW-DF2, 0.50 (55%) in r²SCAN+rVV10, 0.35 (39%) in optB88-vdW and 0.16 (18%) in RPBE. On average rev-vdW-DF2 put the 7 from the gas 0.56 eV (77%) too low, the 5 splittings on the surface 0.29 eV (31%) too low and the 3 recombinations 0.28 eV (22%) too high. In rev-vdW-DF2, 29 differences between them of over 0.2 eV (0.87 on average) were 58% off, and 86% had the right sign. So rev-vdW-DF2 missed our pass mark (0.2 eV and 25%, with differences under 50% off and 85% right in sign). RPBE met it. Trends between faces are barely tested. No measured case had a halogen, a precursor or a large ligand, or was on Mo or a silicide.", "That check is of clean faces. Among spectators only two values were checked, water's binding among O on Ru and CO's barrier to burning among O on Rh (with 0.44 of a layer, against the measured 0.5), and the mean absolute error was 0.18 eV (20% of the mean size) in rev-vdW-DF2, 0.33 (37%) in r²SCAN+rVV10, 0.18 (21%) in optB88-vdW and 0.27 (30%) in RPBE. These are too few for a pass.", "A lower arrangement may exist. A fragment that is no step's reactant has seldom had such a start.", "Of 161 random states and tops on covered faces, a search twice as long from another seed found one lower by over 0.1 eV for 29 (18%), by 1.12 eV at most, and only a higher one for 25. It found one for 1 of the 2 that had none.", "In 14 random cases with no spin in the narrower cells, VASP's r²SCAN+rVV10 gave the saddles' heights over their two ends within 0.008 eV of this program's on average (1.0% of their mean size), and 0.04 eV at worst."], "outcome": "The top is a saddle that was converged on DFT's forces, with a negative curvature along its mode. DFT relaxations from its two sides gave the structures before and after it. Those could stop at 0.05 eV/Å, so either may be a shelf and no true minimum. The saddle's mode hardly changes the reacting C–H distance, so it's mainly another motion, such as a turn, a slide or an approach to the slab.", "top_above_the_reactants_eV": {"covered": {"rev-vdW-DF2": 0.0, "r²SCAN+rVV10": -0.02, "optB88-vdW": 0.01, "RPBE": 0.14, "range": "0.16 eV, of values near zero (0.03 eV without RPBE)"}}, "top_above_the_free_molecule_eV": {"covered": {"rev-vdW-DF2": -1.3, "r²SCAN+rVV10": -1.43, "optB88-vdW": -1.33, "RPBE": -0.09, "range": "1.34 eV, 129% of their mean size (0.13 eV without RPBE)", "signs": "agree"}}, "rates": {"about": "By transition-state theory, at kT/h over the highest in free energy of the top and the two sides, with no tunnelling, diffusion or count of equivalent paths. Where two fragments meet, a constant is per site, and is to be multiplied by both coverages. The adsorbate's atoms vibrate harmonically on a rigid slab, with imaginary modes and those under 50 cm⁻¹ raised to that, which understates the entropy of what is loosely bound. They leave out the layer's own vibrations and the entropy of its arrangements. The products apart have no energy here, so no rise to them is counted.", "°C": [200, 300, 400], "forward": {"rev-vdW-DF2_zero_point_change_to_the_top_eV": -0.07, "rev-vdW-DF2_prefactor_over_the_top_at_300_°C_per_s": "2.2e+12", "log10_rate_constant_per_s": {"rev-vdW-DF2": [13.0, 13.0, 12.9], "r²SCAN+rVV10": [13.0, 13.1, 13.1], "optB88-vdW": [13.0, 12.9, 12.9], "RPBE": [11.6, 11.8, 11.9], "range": [1.4, 1.3, 1.2], "range_without_RPBE": [0.0, 0.2, 0.2]}}, "from_the_gas": {"about": "Of an ideal gas that is trapped at every collision, and then either leaves or takes this step, on 15 sites a nm². It assumes a free way to where the path begins, which may be a ready hole in the layer, so the real chance may be orders of magnitude lower.", "collisions_per_site_and_s_at_10_Pa": [6500.0, 5900.0, 5400.0], "log10_chance_per_collision_if_the_way_in_is_free": {"rev-vdW-DF2": [0.0, 0.0, 0.0], "r²SCAN+rVV10": [0.0, 0.0, 0.0], "optB88-vdW": [0.0, 0.0, 0.0], "RPBE": [-2.3, -2.5, -2.5], "range": [2.3, 2.5, 2.5], "range_without_RPBE": [0.0, 0.0, 0.0]}}}, "in_rev-vdW-DF2": {"apart": {"CH3CH2I*": "I to 3 Mo", "H*": "H to 3 Mo"}, "along_the_path": {"before": {"eV_against_the_top_on_the_structures_mesh": -0.02, "parting_C1–H3_Å": 1.12, "bonded": "I to 3 Mo"}, "top": {"eV_against_the_top_on_the_structures_mesh": 0.0, "parting_C1–H3_Å": 1.17, "bonded": "I to 3 Mo"}, "after": {"eV_against_the_top_on_the_structures_mesh": -1.19, "parting_C1–H3_Å": 3.42, "bonded": "H to 3 Mo; I to 3 Mo"}}, "at_the_top": {"bonds_to_the_slab_Å": {"I8–Mo(s)": [2.8, 2.83, 3.03]}, "own_bonds_Å": {"C1–H2": 1.1, "C1–H3": 1.17, "C1–H4": 1.1, "C1–C5": 1.47, "C5–H6": 1.09, "C5–H7": 1.09}, "bader_charge_e": -0.44, "bader_charges_e": {"C1": -0.01, "H2": 0.01, "H3": -0.05, "H4": -0.0, "C5": -0.13, "H6": 0.01, "H7": 0.02, "I8": -0.29}, "work_function_eV": {"the_layer_alone": 3.73, "with_it": 3.66}, "wavenumbers_cm-1": "23i 56 59 67 96 118 134 269 306 560 736 844 966 1066 1156 1246 1379 1397 1425 2104 2931 2991 3039 3126", "to_the_nearest_spectators_Å": ["H4–H(l) 2.22", "H2–H(l) 2.46", "I8–H(l) 3.53"]}}, "notes": ["CH2CH2I* has no energy on this layer, as no state was found in which both stay whole, with no bond between them that would count as another species.", "Some of the clean face's values are from a cell of another width.", "The clean face's top is no saddle.", "Past the top further bonds part, to give C2H4* + H* + I*, so the path doesn't end at the equation's products.", "Where a top lies below the reactants or the products, the barrier is only the rise to the higher of those."], "doubts": ["The barrier to getting through the layer from the gas has no estimate here, and may be what limits this step."], "run_times": ["a search for a fragment's layers with the learned potential PET-MAD (172 atoms): 2,164 s on 16 vCPUs (Intel Xeon).", "anneals by molecular dynamics, and relaxations with a learned potential, and not DFT (136 atoms): 90 s on one shared H100.", "relaxations with a learned potential, and not DFT (136 atoms): 2 s on one shared H100.", "rev-vdW-DF2 relaxation of a slab in our DFT code, 4 runs (136 atoms): 226 to 452 s each on 16 vCPUs (AMD EPYC).", "rev-vdW-DF2 single point on a slab in our DFT code, with a search for lower electronic states, 3 runs (136 to 144 atoms): 68 to 723 s each on 16 vCPUs (AMD EPYC).", "a search for a fragment's poses with the learned potential PET-MAD (108 atoms): 541 s on 16 vCPUs (AMD EPYC).", "a search for a step's saddles with the learned potential PET-MAD, 2 runs (108 to 144 atoms): 1,198 to 1,214 s each on 16 vCPUs (AMD EPYC).", "a search for a fragment's poses among spectators with the learned potential PET-MAD (144 atoms): 536 s on 16 vCPUs (AMD EPYC).", "rev-vdW-DF2 search for a saddle and its ends in our DFT code, with the learned potential PET-MAD choosing the steps (144 atoms): 6,761 s on 16 vCPUs (AMD EPYC).", "r²SCAN+rVV10 single point on a slab in our DFT code, with a search for lower electronic states, 2 runs (136 to 144 atoms): 278 to 770 s each on 16 vCPUs (AMD EPYC, Intel Xeon).", "optB88-vdW single point on a slab in our DFT code, with a search for lower electronic states, 2 runs (136 to 144 atoms): 104 to 112 s each on 16 vCPUs (AMD EPYC).", "RPBE single point on a slab in our DFT code, with a search for lower electronic states, 2 runs (136 to 144 atoms): 104 to 225 s each on 16 vCPUs (AMD EPYC, Intel Xeon).", "rev-vdW-DF2 force constants of an adsorbate by finite differences in our DFT code, 2 runs (144 atoms): 844 to 1,333 s each on 16 vCPUs (AMD EPYC, Intel Xeon)."]}